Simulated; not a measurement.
{"formula": "Ca3Cu4Sb4", "space_group": "P-3m1", "property": "relaxed structure and formation energy", "method": {"name": "r²SCAN", "program": "dft", "known_error": "On compounds other than oxides and halides in our tests, it missed measured formation enthalpies by 0.06 eV per atom and volumes by 1.6% on average. Its competing phases and elements may have used any of our builds. Put on one zero, their energies agreed within 0.13 meV per atom in nine of ten, but about one magnetic run in fifty ended in another state."}, "notes": ["A learned potential took the relaxation's first steps, and DFT finished it. No distortion of lower symmetry was looked for, except any that an order of spins or orbitals brings, so the crystal may be unstable against one.", "The values with spin–orbit coupling rest on a further run, with no atom moved. All the others leave it out.", "The hull is built from a list of measured and predicted phases of these elements, in the same method. Most of those were relaxed by a learned potential and then loosely by DFT, which in a few left the potential's cell as it was.", "In our tests the cohesive energies of 22 transition metals missed by 0.4 eV per atom on average, and a compound carries its elements' errors in proportion.", "The states at the Fermi level are averaged over about 0.1 eV.", "A label such as Ca1 counts that element's sites, in the structure's order.", "The formation energy is relative to fcc Ca, fcc Cu and rhombohedral Sb.", "Our list of phases has no other structure of this formula, so none was compared."], "structure": {"cell": {"a": 4.395, "c": 15.3}, "sites": [["Ca", "1a", 0, 0, 0], ["Ca", "2c", 0, 0, 0.2739], ["Cu", "2d", "1/3", "2/3", 0.1455], ["Cu", "2d", "1/3", "2/3", 0.5723], ["Sb", "2d", "1/3", "2/3", 0.4003], ["Sb", "2d", "1/3", "2/3", 0.8648]], "relaxed_in": "r²SCAN", "before_relaxation": {"source": "a calculated one from the Open Quantum Materials Database", "space_group": "P-3m1", "cell": {"a": 4.418, "c": 15.227}, "sites": [["Ca", "1a", 0, 0, 0], ["Ca", "2c", 0, 0, 0.2719], ["Cu", "2d", "1/3", "2/3", 0.145], ["Cu", "2d", "1/3", "2/3", 0.5725], ["Sb", "2d", "1/3", "2/3", 0.3987], ["Sb", "2d", "1/3", "2/3", 0.8658]]}}, "values": {"formation_energy_eV_per_atom": -0.597, "energy_above_hull_meV_per_atom": 50, "cohesive_energy_eV_per_atom": 3.51, "band_gap_eV": 0.0, "states_at_fermi_level_per_eV_per_atom": 0.3, "unenhanced_sommerfeld_coefficient_mJ_per_K2_per_mol_of_atoms": 0.71, "density_g_per_cm3": 5.59, "volume_Å3_per_atom": 23.27, "magnetic_order": "none", "formation_energy_with_spin_orbit_eV_per_atom": -0.597, "band_gap_with_spin_orbit_eV": 0.0, "states_at_fermi_level_with_spin_orbit_per_eV_per_atom": 0.31, "dimensions_of_bonding": 3, "is_polar": false, "nearest_neighbours_Å": {"Cu–Sb": 2.54, "Ca–Sb": 3.19}, "neighbours": {"Ca1": "6 Sb at 3.27 Å and 6 Cu at 3.38 Å", "Ca2": "6 Sb (3 at 3.19 and 3 at 3.31 Å) and 6 Cu (3 at 3.21 and 3 at 3.46 Å)", "Cu1": "3 Sb at 2.54 Å and 6 Ca (3 at 3.21 and 3 at 3.38 Å)", "Cu2": "4 Sb (3 at 2.57 and 1 at 2.63 Å), 3 Cu at 3.37 Å and 3 Ca at 3.46 Å", "Sb1": "4 Cu (3 at 2.57 and 1 at 2.63 Å) and 3 Ca at 3.19 Å", "Sb2": "3 Cu at 2.54 Å and 6 Ca (3 at 3.27 and 3 at 3.31 Å)"}, "shortest_distances_of_other_pairs_Å": {"Sb–Sb": 3.97}, "lowest_mixture_of_other_formulas": [{"formula": "CaCuSb", "space_group": "P6_3/mmc", "share_of_atoms": 0.818, "formation_energy_eV_per_atom": -0.791, "structure_is_from": "the Materials Project"}, {"formula": "Cu", "share_of_atoms": 0.091}, {"formula": "Sb", "share_of_atoms": 0.091}], "energy_above_that_mixture_meV_per_atom": 50}, "notes_on_the_results": {"notes": ["No lower state came from starting with parallel or opposed spins."]}, "run_times": {"relaxation_and_ground_state": ["The learned potential PET-MAD, first guess at the structure, which DFT may not use (11 atoms): 11 s on 4 vCPUs (AMD EPYC).", "r²SCAN single point, 8 runs (11 atoms): from 11 s (144 k-points, light settings) to 31 s (450 k-points) on 4 vCPUs (AMD EPYC), summing to 2.3 min.", "r²SCAN single point, 3 runs (22 atoms, spin-polarised, light settings): from 19 s to 34 s (both of those: 128 k-points) on 16 vCPUs (AMD EPYC), summing to 80 s.", "r²SCAN relaxation (11 atoms, 225 k-points, 6 steps): 13 s on 16 vCPUs (AMD EPYC).", "r²SCAN single point with band energies (11 atoms, 225 k-points, bands at 115 k-points): 12 s on 16 vCPUs (AMD EPYC).", "r²SCAN single point with density of states (11 atoms, 98 k-points, 784-point k-mesh for the density of states): 10 s on 16 vCPUs (AMD EPYC).", "r²SCAN+SOC single point with density of states (11 atoms, 98 k-points, 784-point k-mesh for the density of states): 28 s on 16 vCPUs (AMD EPYC).", "Together these used 48 vCPU-minutes."]}}